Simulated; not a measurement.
{"formula": "AgPb2IrO6", "space_group": "R3", "property": "Mössbauer parameters", "of": {"nucleus": "193Ir"}, "method": {"name": "r²SCAN", "program": "dft", "known_error": "These runs use the DFT code's usual PAW data, as the ground state did."}, "notes": ["The hyperfine field rests on the calculated magnetic order, leaves out its orbital and dipolar parts, which can be as large, and isn't given as a value. It has hardly been tested at this nucleus, and may be several times off.", "Spin–orbit coupling is left out, which can move the gradients at and beside Pb and Ir. In our tests it moved some heavy elements' by next to nothing, and Bi's in Bi₂Se₃ by over half.", "The gradients are those of the magnetic state, whose order, uneven filling of the orbitals or slight distortion can give a site a gradient or an asymmetry that the structure's symmetry forbids.", "The gradient at Ir depends on how its open d shell is filled, which spin–orbit coupling, left out here, can change. In our tests on four salts of Fe with nearly degenerate d orbitals, the splittings were mostly 1.6 to 3 times too large.", "The remaining notes are on the crystal's structure and ground state.", "Without a U, r²SCAN can turn an insulating oxide or halide with moments into a metal.", "The magnetic orders were compared without spin–orbit coupling, which is strong on Ir, and can change which is lowest.", "r²SCAN can give a metal moments that are too large, or that the real one lacks, and can choose the wrong order."], "caution": "The crystal's structure or ground state is in some doubt; see the notes after the results.", "values": {"sites": {"Ir": {"isomer_shift_mm_per_s": 0.2, "quadrupole_splitting_mm_per_s": -0.59, "Vzz_1e21_V_per_m2": -3.85, "asymmetry": 0, "Vzz_axis": "along c", "contact_hyperfine_field_T": null}}}, "structure": {"cell": {"a": 5.741, "c": 14.878}, "sites": [["Ag", "3a", 0, 0, 0], ["Pb", "3a", 0, 0, 0.2214], ["Pb", "3a", 0, 0, 0.7417], ["Ir", "3a", 0, 0, 0.526], ["O", "9b", 0.0077, 0.7359, 0.6074], ["O", "9b", 0.0753, 0.3574, 0.1238]], "relaxed_in": "r²SCAN", "starting_structure": "a calculated one from the Alexandria database"}, "ground_state": {"method": "r²SCAN", "program": "dft", "energy_above_hull_meV_per_atom": 67, "magnetic_order": "antiferromagnetic"}, "notes_on_the_results": {"notes": ["The parameters are for atoms at rest. Velocities are for the γ ray of 73 keV. The splitting has the sign of eQVzz, for the ground level's tabulated quadrupole moment Q of +751 mb (Stone, IAEA, INDC(NDS)-0833, 2021).", "At Ir the calculation gives a contact hyperfine field of size 39.9 T.", "By Löwdin's projections in the DFT code, Ir's d orbitals hold 6.74 electrons, and dxy + dx²−y² − (dxz + dyz)/2 − dz² is −0.07, with z along the axis of Vzz. These counts move charge from anions to cations, so they compare only between sites with like neighbours, and to about 0.03 electron. A positive imbalance makes Vzz more positive, but uneven p orbitals, which aren't counted, often outweigh it.", "The isomer shift is against Ir metal, from the density at the nucleus by a straight line that is fitted to the measured shifts of 7 sites. So few sites make the known error itself unsure, and five of them are complex ions, which we calculated in salts of our own choice.", "The remaining notes are on the crystal's structure and ground state.", "Against the structure on which the magnetic orders were first compared, the lowest one's relaxation strains the crystal by up to 1.3%.", "Spin–orbit coupling takes the ground state's density of states at the Fermi level from 0.22 to 0.44 per eV per atom.", "Spin–orbit coupling takes the ground state's largest spin moment from 0.57 to 0.32 μB."]}, "run_times": {"this_property": ["r²SCAN single point with electric field gradients (20 atoms, 864 k-points, spin-polarised): 4.0 min on 16 vCPUs (Intel Xeon).", "r²SCAN single point with electric field gradients on a coarser k-mesh as a check (20 atoms, 392 k-points, spin-polarised): 70 s on 16 vCPUs (Intel Xeon).", "r²SCAN single point (20 atoms, 392 k-points, spin-polarised): 3.5 min on 16 vCPUs (Intel Xeon).", "Together these used 2.3 vCPU-hours."]}}